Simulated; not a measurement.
{"formula": "Sr3Ag2Zn2", "space_group": "C2/m", "property": "optical response and colour of a metal", "method": {"name": "r²SCAN", "program": "dft", "known_error": "In our tests on 21 metals, its reflectance near 633 nm missed the measured one by 4 percentage points in the median, but by 19 to 28 in copper, TiN and AuAl₂, and in an earlier test by 38 in VN."}, "notes": ["The spectrum is that of independent particles, without local fields or spin–orbit coupling. The free electrons' damping isn't calculated, but taken as 0.1 eV. The transitions between bands are smeared by 0.1 eV, and their lifetimes, which would smooth peaks and dips, are left out.", "A reflectance is a flat surface's at normal incidence, and the colour is that of its mirror reflection in daylight. They and ε are means over polarisations. The film is free-standing and has that mean ε, and the sunlight is AM1.5G. The sphere is far smaller than the wavelength, and a value for a range is a mean over photon energy.", "r²SCAN puts the filled d bands of Ag too high, so any transitions from them begin too low, in a true metal by some tenths of an eV.", "The lowest plasmon is taken as the first energy at which ε₁ rises through zero with an ε₂ under 2, or under 5 if that zero is sharp. The strongest peak of energy loss can lie far higher."], "values": {"unscreened_plasma_energy_of_free_electrons_eV": 3.48, "least_unscreened_plasma_energy_over_polarisations_eV": 2.52, "polarisation_of_plasmon_and_onset": "in the direction in which the crystal conducts best", "lowest_plasmon_eV": 4.31, "interband_onset_eV": null, "width_of_clear_window_above_plasmon_eV": 0.0, "reflectance_percent": {"450 nm": 61, "550 nm": 66, "633 nm": 68, "650 nm": 67}, "permittivity_at_633_nm": {"ε1": -10, "ε2": 10}, "interband_ε2": {"0.5 eV": 87, "0.75 eV": 48, "1 eV": 29, "1.25 eV": 20, "1.5 eV": 14, "2 eV": 9.7, "3 eV": 4.0, "5 eV": 2.6}, "plasmonic_quality_−ε1/ε2_at_633_nm": 1.0, "colour_CIELAB": {"L*": 85, "a*": -1, "b*": 4, "C*": 4}, "sunlight_absorbed_by_an_opaque_piece_percent": 31, "daylight_through_a_10_nm_film_percent": 43, "width_of_hyperbolic_range_eV": 0.0, "absorption_of_a_small_sphere_in_water_um2_per_um3": {"400 to 700 nm": 39, "700 to 1350 nm": 5.9}, "mean_interband_ε2_from_800_to_2500_nm": 35}, "structure": {"cell": {"a": 11.863, "b": 4.481, "c": 8.403, "beta": 113.49}, "sites": [["Sr", "2a", 0, 0, 0], ["Sr", "4i", 0.1816, 0, 0.6428], ["Ag", "4i", 0.4826, 0, 0.6646], ["Zn", "4i", 0.2993, 0, 0.0582]], "relaxed_in": "r²SCAN", "starting_structure": "a calculated one from the Alexandria database"}, "ground_state": {"method": "r²SCAN", "program": "dft", "energy_above_hull_meV_per_atom": 23, "magnetic_order": "none"}, "notes_on_the_results": {"notes": ["The free electrons' plasma energy is 3.48 eV (3.9 along b, 3.8 at 40° from c and 2.5 at 16° from a). The plasmon is given for light polarised in the direction in which the crystal conducts best. With the transitions between bands, the lowest plasmon lies at 4.31 eV, where that polarisation's ε₁ rises through zero and ε₂, with the free electrons' part, is 1.9.", "Up to 8 eV, the mean ε₂ of the transitions between bands has a local peak of 3.2 at 5.5 eV. For light polarised in the direction in which the crystal conducts best, the ε₂ of the transitions between bands is already over 1 at 0.3 eV, the lowest energy that is looked at, so no onset is given. It is over 1 at the plasmon, so no clear window, in which it would stay under 1, opens there.", "At 633 nm, by axis, ε is −15 + 11i at 49° from c, −8.6 + 9.6i along b and −7.5 + 11i at 26° from a. Depending on the polarisation, the reflectance runs from 61 to 77%, a contrast of 15 points by the unrounded values.", "Between 0.5 and 5 eV, a small sphere of it in water absorbs with its most prominent peak at 3.45 eV, where its cross-section for each volume is 131 μm² per μm³ and ε is −3.5 + 2.3i for the polarisation that absorbs most. The sphere's plasmon needs ε₁ near −3.5 and a small ε₂.", "From 5.44 eV to 6.16 eV, ε₁ is negative for one polarisation and positive for another, and that is the widest of several such stretches. But to count as hyperbolic it has to be larger in size than ε₂ in both, and no such range is 0.05 eV wide. Within that stretch it comes nearest at 5.92 eV, where ε is −0.55 + 3.0i nearly perpendicular to the bc plane and 0.50 + 2.8i at 9° from c."]}, "run_times": {"this_property": ["r²SCAN single point with independent-particle optics (7 atoms, 288 k-points, 119 bands, k·p interpolation between the k-points): 2.0 min on 4 vCPUs (AMD EPYC)."]}}